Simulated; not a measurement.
{"property": "migration barrier, by several methods", "host": "TiO2", "host_structure": "rutile", "defect": "interstitial N", "charge": 3, "unpaired_electrons": 0, "definition": "The highest point of the lowest path that was found on which the guest can travel without end in at least one direction, counted from the defect's lowest form (a form is a relaxed local minimum), at a fixed charge and spin. As for diffusion in equilibrium, the path needn't pass through that form, though a guest that starts there has to get out of it first. The guest may take a host atom's site while that atom stays beside it (within 3.3 Å for the lowest form, unless the path has a lower one, and about 4.5 Å on the way, or 0.3 Å more in the larger cell). It leaves out the energy to form the defect, and any trapping at others. That path is r²SCAN's, for travel in all three dimensions. A rough first look in r²SCAN tried the charges +3, +1, −1 and −3. This one was taken as the lowest of those over part of the gap. It needn't be the stable one at a given Fermi level.", "in_every_method": "The structures are r²SCAN's, in fixed supercells on the host's r²SCAN lattice, and the other methods' values are at those. A method shares the doubts of those that it builds on. There is no zero-point, thermal or spin–orbit term, and the two functionals have no added dispersion term. The values are for supercells with no spin polarisation, and a state with opposite moments on two parts of the defect can be lower. A charged cell has a uniform background, and no correction, which would nearly cancel in a barrier.", "check_against_measurements": "The only measured barriers of interstitials in oxides were of H, Li and He in TiO₂, SnO₂ and In₂O₃. The methods agreed far better with each other than with those. The search can miss a lower form or path, which no later method would mend, and a measured barrier can include trapping or be along a harder direction.", "methods": [{"method": "r²SCAN", "program": "dft", "how": "Plane-wave PAW DFT, on the host's r²SCAN lattice, with the supercell fixed and all atoms free. Forms were relaxed from many starts and joined by climbing-image elastic bands, in r²SCAN at 420 eV, in 72 sites with one mean-value k-point. The search then went on from its low forms and hops in 270 sites with one mean-value k-point. In all it took 116 relaxations and 126 bands in r²SCAN. r²SCAN's barrier is from single points on the deciding structures, at 520 eV with 2×2×2 k-points. Those runs were made earlier, and aren't among the times below.", "known_error": "It missed 5 measured barriers in oxides by 0.42 eV on average (at worst 1.16 too low).", "barrier_eV": 1.05}, {"method": "HSE06", "program": "dft", "how": "r²SCAN's value, plus the change from r²SCAN to HSE06 in self-consistent single points, in 72 sites at 520 eV with one mean-value k-point.", "known_error": "It missed 5 measured barriers in oxides by 0.44 eV on average (at worst 1.17 too low).", "barrier_eV": 1.23}, {"method": "RPA+ on r²SCAN's orbitals", "program": "dft", "how": "r²SCAN's value, plus the change from r²SCAN to exact exchange with random-phase correlation and a local short-range correction, evaluated once on r²SCAN's orbitals. That is for the whole cell of 72 sites at 500 eV, without the cores' correlation, at the one k-point (½, ½, 0).", "known_error": "It missed 5 measured barriers in oxides by 0.47 eV on average (at worst 1.16 too low). Another k-point moved its change by up to 0.24 eV in a test with a small gap, and by 0.03 or less in four others.", "barrier_eV": 0.94, "each_run_with_its_scf": ["11.7 minutes on 32 vCPUs, with 17 GiB", "11.6 minutes on 32 vCPUs, with 18 GiB"]}, {"method": "RPA+ on HSE06's orbitals", "program": "dft", "how": "HSE06's value, plus the change from HSE06 to exact exchange with random-phase correlation and a local short-range correction, evaluated once on HSE06's orbitals. That is for the whole cell of 72 sites at 500 eV, without the cores' correlation, at the one k-point (½, ½, 0).", "known_error": "It missed 5 measured barriers in oxides by 0.47 eV on average (at worst 1.16 too low). Other k-points moved its change by up to 0.05 eV in five hops in Si and Ge.", "barrier_eV": 1.0, "each_run_with_its_scf": ["15.7 minutes on 32 vCPUs, with 22 GiB", "13.7 minutes on 32 vCPUs, with 22 GiB"]}, {"method": "CCSD(T) embedded in RPA+", "program": "dft", "how": "The value in RPA+ on HSE06's orbitals, plus the change when coupled cluster with singles, doubles and perturbative triples replaces it for 74 electrons on and around 1 N, 1 Ti and 8 O, in the same cell and at the same k-point. It keeps about 8 to 11 virtual natural orbitals for each occupied one, with an MP2 correction for more. The rest of the crystal stays in RPA+.", "known_error": "It missed 5 measured barriers in oxides by 0.46 eV on average (at worst 1.13 too low). A larger region or more virtual orbitals moved it by up to 0.03 eV in five simple closed-shell hops.", "barrier_eV": 1.0, "each_run_with_its_scf_and_rpa": ["56.8 minutes on 32 vCPUs, with 36 GiB", "66.2 minutes on 32 vCPUs, with 35 GiB"]}], "warnings_in_those_runs": {"correlation_precision": "With these settings, the correlated method runs partly below double precision."}, "structures": {"about": "r²SCAN's places in the smaller cell, in Å, of the atoms near the change, at the minimum and then at the saddle, where like atoms are paired by nearness. The saddle needn't lie beside the minimum, so the arrows needn't show a single hop, and an atom's periodic image may be nearer to the guest than the place that is shown. A star marks CCSD(T)'s region.", "unit_cell_ang": [[4.597, 0.0, 0.0], [0.0, 4.597, 0.0], [0.0, 0.0, 2.953]], "supercell_ang": [[9.194, 0.0, 0.0], [0.0, 9.194, 0.0], [4.597, 4.597, 8.86]], "atoms": ["N* 0.00 0.00 0.00 → -1.51 -0.57 0.86", "Ti* 2.17 -0.61 0.01 → 0.91 -0.56 -0.09", "O* -0.50 0.37 1.09 → -0.52 0.27 1.27", "O* -0.50 0.37 -1.09 → -0.29 0.42 -1.49", "O* -0.97 -2.03 0.00 → -1.00 -1.46 0.02", "O* -2.87 0.96 0.00 → -2.53 0.57 0.08", "O* 1.89 1.17 0.00 → 1.92 0.92 0.00", "O* 1.53 -1.41 -1.54 → 1.34 -1.51 -1.57", "O* 1.52 -1.42 1.54 → 1.34 -1.44 1.49", "O* 3.57 -1.93 0.00 → 3.50 -1.85 -0.04", "O -3.27 -1.40 1.48 → -3.55 -1.60 1.52", "Ti -1.75 -2.77 1.46 → -2.04 -2.79 1.62", "O 3.94 0.28 1.40 → 4.16 0.46 1.47", "O 3.95 0.28 -1.41 → 4.18 0.44 -1.47", "O -0.91 -1.86 2.92 → -0.97 -1.90 2.95", "Ti -2.01 1.90 1.47 → -1.89 2.00 1.51", "O -2.76 0.89 2.89 → -2.72 0.85 2.91", "O -0.98 2.71 0.00 → -0.99 2.68 0.01", "Ti 2.70 -3.03 1.55 → 2.79 -2.87 1.49", "Ti 2.71 -3.02 -1.55 → 2.80 -2.88 -1.55", "Ti -4.01 -0.55 0.00 → -4.33 -0.52 0.01", "Ti 0.56 -0.64 -3.00 → 0.38 -0.62 -2.99", "Ti 0.56 -0.64 3.00 → 0.49 -0.64 3.06", "Ti 2.85 2.00 1.51 → 2.74 1.95 1.46", "O -3.26 -1.40 -1.48 → -3.33 -1.47 -1.46", "Ti 2.85 1.99 -1.52 → 2.70 1.91 -1.50", "Ti -2.01 1.90 -1.47 → -1.65 1.69 -1.51", "O 1.83 -3.72 0.00 → 1.85 -3.73 0.00"]}, "run_times": ["r²SCAN single point, in the DFT code, 2 runs (73 atoms): 8 s each on 16 vCPUs (AMD EPYC).", "HSE06 single point, in the DFT code, 2 runs (73 atoms): 32 to 36 s each on 16 vCPUs (AMD EPYC).", "RPA+ single point on r²SCAN's orbitals, in the DFT code, 2 runs (73 atoms): 698 to 701 s each on 32 vCPUs (AMD EPYC).", "RPA+ single point on HSE06's orbitals, in the DFT code, 2 runs (73 atoms): 824 to 945 s each on 32 vCPUs (AMD EPYC).", "CCSD(T) within RPA+ single point on HSE06's orbitals, in the DFT code, 2 runs (73 atoms): 3,406 to 3,972 s each on 32 vCPUs (AMD EPYC)."]}